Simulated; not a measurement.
{"formula": "CaPtO3", "space_group": "Cmcm", "property": "the bulk modulus, at the volume where the RPA's energy is least", "method": {"name": "the RPA on the bulk modulus, starting from the crystal as relaxed in r²SCAN", "program": "VASP 6.6.1; our DFT code", "by_quantity": ["bulk modulus: RPA"], "in_general": "Exact exchange plus correlation in the random-phase approximation (RPA), on r²SCAN's orbitals (usually PBEsol's with Na), at five volumes, without vibrations. The ground state's method gives the curve's shape. Against measurements listed by Goldzak et al. (2022) and Levämäki et al. (2014), it missed on average by 2% for seven simple insulators, 4% for ten nonmagnetic transition metals and 7% for five soft metals. r²SCAN missed by 3, 8 and 6%. VASP gives the exchange and correlation energies, or our DFT code for a soft metal, and the other repeats them only in a separate check. Our own scripts choose the cells, combine and extrapolate the runs, and fit the curve.", "caveats": ["The error is judged from the energies' scatter and their changes with the settings, and from the error of the volume, on which a modulus depends steeply. It leaves out the RPA's own error."]}, "notes": ["VASP calculated the energy by the RPA, with exact exchange, on r²SCAN's orbitals, at 9.35, 10.33, 11.42, 12.62 and 13.95 Å³ per atom. The cell's shape changes as it does under a slight pressure in r²SCAN. At each volume, r²SCAN relaxed the atoms.", "The error is judged from the energies' scatter and their changes with the settings, and from the error of the volume, on which a modulus depends steeply. It leaves out the RPA's own error. The calculations went as far as 72 k-points, with reduced cutoffs on the finest mesh."], "structure": {"cell": {"a": 3.142, "b": 9.892, "c": 7.35}, "sites": [["Ca", "4c", 0, 0.2496, 0.25], ["Pt", "4a", 0, 0, 0], ["O", "4c", 0, 0.9168, 0.25], ["O", "8f", 0, 0.372, 0.5473]], "relaxed_in": "r²SCAN", "starting_structure": "a measured one from the Crystallography Open Database"}, "values": {"bulk_modulus_by_the_RPA_in_GPa": 177}, "notes_on_the_results": {"notes": ["Bulk modulus by the RPA: 177 ± 11 GPa, at zero pressure and without vibrations. That is at 11.41 Å³ per atom, where its energy is least.", "From the same cells r²SCAN gives 169 GPa, at its own 11.42 Å³ per atom. The two methods' own moduli differ by no more than the error, so this doesn't settle which is the larger.", "At those volumes the RPA's energy lies 301, 70, 0, 55 and 194 meV per atom above the lowest of them, and r²SCAN's figures are 288, 66, 0, 54 and 186.", "r²SCAN's curve is scaled and tilted to fit the RPA's energies, which scatter about it by 2.1 meV per atom. The symmetry is kept, so nothing here tests whether the crystal is stable."], "on_the_method": {"uncertainty_of_the_calculation": {"bulk modulus": "11 GPa"}}}, "run_times": {"this_calculation": ["Our DFT code, r²SCAN relaxation in a fixed cell, 8 runs (10 atoms, 400 k-points): from 4 s (1 step) to 38 s (4 steps) on 16 vCPUs, summing to 1.9 min."]}}